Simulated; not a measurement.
{"formula": "GaSn2Bi", "space_group": "P4/mmm", "property": "relaxed structure and formation energy", "method": {"name": "r²SCAN+rVV10", "program": "dft"}, "notes": ["The values with spin–orbit coupling rest on a further run, with no atom moved. All the others leave it out.", "The hull is built from a list of measured and predicted phases of these elements, in the same method. Most of those were relaxed by a learned potential and then loosely by DFT, which in a few left the potential's cell as it was.", "Without spin–orbit coupling, which lowers free atoms of Tl, Pb, Bi and Po, the cohesive energy is too high.", "The states at the Fermi level are averaged over about 0.1 eV.", "Our list of phases has no other structure of this formula, so none was compared."], "caution": "Some of these results are doubtful; see the notes after them.", "structure": {"cell": {"a": 4.634, "c": 4.897}, "sites": [["Ga", "1a", 0, 0, 0], ["Sn", "2e", 0, 0.5, 0.5], ["Bi", "1c", 0.5, 0.5, 0]], "relaxed_in": "r²SCAN+rVV10", "before_relaxation": {"source": "a calculated one from the Alexandria database", "space_group": "P4/mmm", "cell": {"a": 5.089, "c": 4.223}, "sites": [["Ga", "1a", 0, 0, 0], ["Sn", "2e", 0, 0.5, 0.5], ["Bi", "1c", 0.5, 0.5, 0]]}}, "values": {"formation_energy_eV_per_atom": 0.208, "energy_above_hull_meV_per_atom": 208, "cohesive_energy_eV_per_atom": 2.92, "band_gap_eV": 0.0, "states_at_fermi_level_per_eV_per_atom": 0.42, "unenhanced_sommerfeld_coefficient_mJ_per_K2_per_mol_of_atoms": 1.0, "density_g_per_cm3": 8.15, "volume_Å3_per_atom": 26.29, "magnetic_order": "none", "formation_energy_with_spin_orbit_eV_per_atom": 0.216, "band_gap_with_spin_orbit_eV": 0.0, "states_at_fermi_level_with_spin_orbit_per_eV_per_atom": 0.37, "dimensions_of_bonding": 3, "is_polar": false, "nearest_neighbours_Å": {"Ga–Bi": 3.28, "Sn–Sn": 3.28}, "neighbours": {"Ga": "4 Bi at 3.28 Å and 8 Sn at 3.37 Å [cuboctahedron]", "Sn": "4 Sn at 3.28 Å, 4 Ga at 3.37 Å and 4 Bi at 3.37 Å [cuboctahedron]", "Bi": "4 Ga at 3.28 Å and 8 Sn at 3.37 Å [cuboctahedron]"}, "lowest_mixture_of_other_formulas": [{"formula": "Sn", "share_of_atoms": 0.5}, {"formula": "Bi", "share_of_atoms": 0.25}, {"formula": "Ga", "share_of_atoms": 0.25}], "energy_above_that_mixture_meV_per_atom": 208}, "notes_on_the_results": {"notes": ["DFT reaches this structure both by itself and after a learned potential has taken the relaxation's first steps. No distortion of lower symmetry was looked for, except any that an order of spins or orbitals brings, so the crystal may be unstable against one.", "The crystal's relaxation moved far from the starting structure.", "The formation energy is relative to α-Ga, grey Sn and rhombohedral Bi.", "No lower state came from starting with parallel or opposed spins."], "on_the_method": {"known_error": "On compounds with a large volume per atom in our tests, it missed measured formation enthalpies by 0.06 eV per atom and volumes by 1.7% on average. Its competing phases and elements may have used any of our builds. Put on one zero, their energies agreed within 0.13 meV per atom in nine of ten, but about one magnetic run in fifty ended in another state."}}, "run_times": {"relaxation_and_ground_state": ["The learned potential PET-MAD, first guess at the structure, which DFT may not use (4 atoms): 17 s on 4 vCPUs (AMD EPYC).", "r²SCAN+rVV10 single point, 10 runs: from 7 s (4 atoms, 288 k-points, light settings) to 14 s (8 atoms, 144 k-points, spin-polarised, light settings) on 4 vCPUs (AMD EPYC), summing to 1.7 min.", "r²SCAN+rVV10 relaxation, 5 runs (4 atoms): from 7 s (128 k-points, 4 steps) to 30 s (360 k-points, 13 steps) on 4 vCPUs (AMD EPYC), summing to 88 s.", "r²SCAN+rVV10 relaxation (4 atoms, 2,016 k-points, 5 steps): 13 s on 16 vCPUs (AMD EPYC).", "r²SCAN+rVV10 single point with band energies (4 atoms, 400 k-points, bands at 207 k-points): 13 s on 4 vCPUs (AMD EPYC).", "r²SCAN+rVV10 single point with density of states (4 atoms, 1,372 k-points): 16 s on 4 vCPUs (AMD EPYC).", "r²SCAN+rVV10+SOC single point with density of states (4 atoms, 1,372 k-points): 14 s on 16 vCPUs (AMD EPYC).", "Together these used 23 vCPU-minutes."]}}